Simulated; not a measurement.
{"film": "Rh", "face": "Rh(111)", "precursor": "Rh(MeCp)(chd)", "co_reactants": ["(CH3)2NNH2"], "abbreviations": {"MeCpH": "1-methylcyclopentadiene, C6H8", "MeCp": "methylcyclopentadienyl, C6H7", "chd": "1,3-cyclohexadiene, C6H8", "C6H6": "benzene, C6H6"}, "about": "A calculated cycle of thermal atomic layer deposition (ALD), in growth on one face of the film itself, so it says nothing of nucleation on another material. Its values are calculated, and use a measurement only where they say so. The precursor and the process may never have been tried, and volatility wasn't calculated. * marks an adsorbed species, (g) a gas and (s) a solid. Formulas show which atoms are joined, and no multiple bonds.", "caveat": "In rev-vdW-DF2's tests of this slab with Cl, CO and an adatom, a finer k-mesh than the energies' moved an energy of adsorption by up to 0.01 eV (0.6%), a wider cell (where the site was the same) by 0.04 eV (2.1%), and more held layers by 0.06 eV (3.0%), where the percentages are of those energies' mean size. The clean slab has no moment in rev-vdW-DF2, but r²SCAN+rVV10 has a magnetic state that is 3 meV an atom lower, which isn't used.", "series": ["Thermal ALD on Rh(111) with (CH3)2NNH2, in which the metal's precursor changes", "Thermal ALD on Rh(111) from Rh(MeCp)(chd), in which the co-reactant changes", "Thermal ALD from Rh(MeCp)(chd) and (CH3)2NNH2, in which the film or its face changes"], "conditions": "Rh(MeCp)(chd) at 10 Pa for 2 s, then (CH3)2NNH2 at 100 Pa for 10 s, each followed by 5 s in vacuum.", "method": {"slab": "The slab was cut from the crystal at rev-vdW-DF2's lattice (a = 3.811 Å), and is 6.6 Å thick, with its lowest 50% of atoms held.", "dft": "Plane-wave PAW DFT in our DFT code. Each adsorbed fragment and each step was calculated alone on a slab about 11 to 14 Å wide. Learned potentials proposed poses and paths, and rev-vdW-DF2 gave the structures and the adsorbates' harmonic vibrations. r²SCAN+rVV10, optB88-vdW and RPBE are single points on those. optB88-vdW is close kin to rev-vdW-DF2, so their agreement shows little. RPBE has no dispersion, and can leave a molecule unbound on those structures, which acts as a false barrier to its landing, so its kinetics means little for bulky precursors. r²SCAN+rVV10 would make this slab a magnet, so for states with a moment it ran without spin, and rev-vdW-DF2's change with spin was added. ", "network": "The steps were listed by rule: the loss of each ligand, the scissions of small fragments, chosen transfers of H and of ligands, and the ways to volatile products. A step outside that list may be faster. A metal complex or silane that any of our cycles doses is taken only in the pose in which it lands, even where a step makes it on the face. Some have a form that is lower by 0.2 to about 2 eV, so such a step can be far too slow. A larger ligand breaks down only by the one or two routes that a rough search with the learned potential PET-MAD found easiest, and takes H in one order. That choice matters: for one Ru precursor, adding other cycles' carbon fragments cut the growth 7 to 600 times, and the precursor's own deposition thousands of times.", "rates": "Harmonic transition-state theory, on the adsorbates' own modes less a saddle's lowest, with those under 50 cm⁻¹ raised to that, and ideal gases with their full entropy. There's no tunnelling, and equivalent paths count once. Diffusion and a molecule's landing in its adsorbed state are assumed to have no barrier. An atom joins or leaves a solid, with no barrier, as a bare adatom. On a flat face a lone one usually lies well above the solid, so the last ligand may leave more easily at a real step or island. A metal atom can also do so with one of the face's O, as at a kink, and in a further run with one halogen. Either can give etching, which may or may not be real. Where DFT's layers of a compound film's own elements, or of Al or Zn, gather into islands, atoms also pass straight between those and the solids, which can speed etching as well as growth, though a step's values are a lone adatom's. Other atoms first have to leave theirs.", "simulation": "Our own mean-field rate equations, with 15 sites a nm² and nothing fitted to measurements, ran from the clean face for up to 100 cycles. Residues can go on building up for thousands, so even a growth that isn't marked as still changing may later fall, or stop. By-products never return, one with a metal, Si or B but no C or H leaves no faster than its vapour pressure in that functional allows (where it isn't also a reactant, and the calculated solids and 100 Pa of O2 can make it up; RPBE's is often many powers of ten above the others', and can give false etching), and the face keeps its structure. In a cycle, residues stay on top and block the face, and a solid that their chemical potentials favour is only noted. The precursor was also run by itself, on the steps that all its cycles on this face share, and once more with its metal's carbides, nitrides, oxides and phosphides free to grow and one atomic layer of the film within reach. Any carbon of its own can also become graphite, with no barrier, in a third such run, and in no other. In those three its own O, and its N except on a nitride, are crowded as its other fragments are. No other solid has a surface of its own, so the model can miss the growth of an oxide that ends a real window. The cycles ended sooner only where they repeated exactly, or were very slow to integrate. Any others are marked as still changing if their deposit varied by over 5% plus 0.005 atoms a nm² in the last 30, unless they swing. A swing's mean can depend on the time steps. Bare foreign adatoms that are under 1e-20 a site name no solid, unless the face also holds islands of them, or bare carbon chains.", "crowding": "A fragment's binding weakens as in DFT's layers of it, or of one with the same two or more atoms other than H, and steeply beyond the densest, which a small cell can make too sharp for a large ligand. Any other, and NH3, is raised by the layer's spreading pressure times its van der Waals footprint, and if it's volatile by at most its binding. Any attraction in DFT's layers is left out, unless single atoms gather into islands. A gas with a calculated vapour pressure counts as volatile above 1e-4 Pa, a sharp switch that can itself start or stop the growth. Only this cycle's own layers lend their curves, so another cycle on this face may crowd the same fragment differently. A molecule that may lie on top of the layer takes almost no room, so one that evaporates slowly can pile up past a layer. A metal complex's saddle is raised as its reactants are, and any other by the mean of its two sides. There are no hydrogen bonds between unlike species, so NH3 and H2O are hindered too much. In 5678 of our rev-vdW-DF2 calculations of a fragment or a saddle in a layer of another, made after this rule was chosen, the mean rise was 0.52 eV, and 0.80 eV by this rule, whose mean error was 0.50 eV (77% of the rises' mean size). 40% of those layers were of O, CO, Cl or F, and 75% on pure metals. A full layer can jam, since a step's products need their whole size in it, which can give a false lack of growth. Growth can be very sensitive to those sizes: making one residue 7% smaller cut one cycle's a hundredfold, and giving fragments that differ only in H their own sizes, in place of one, moved some onsets by over 200 K, in several functionals alike. The model also assumes that H crowds only H, that bare metal atoms crowd only each other, that a co-reactant's own O, N, halogen, Si, B, Al or Zn species crowd only each other (but for O beside a halide or oxide precursor), and that all the rest crowd each other. In DFT's layers those groups do crowd each other. The assumption stands in for a real layer's defects and for reactions on top of it, so the groups' amounts can add up to more than a real face holds. One further run has a single group. Where a layer was calculated in two cells, and its lone fragment binds more strongly in the wider one than in the narrower, that gain is left out, as is any smaller repulsion."}, "checks_against_measurements": ["This model missed our pass mark against published processes (70% of each outcome right, and temperatures within 50 K, better than guessing their median and 75% in order). So did an earlier version, whose cases guided its changes. It ran at its own doses, on flat faces, and is fitted to no case, but wasn't built blind to any. Growth counted, self-limited or not, at any temperature that the paper tried, unless one foreign solid stayed favoured. The figures are rev-vdW-DF2's. Its new cases are too few for a pass. Of 6 processes that grew the metal, it grew it in 3, but all of those are just old cases with one more dose. In 6 that grew an oxide or a nitride, it grew no metal, but nothing else either. For 7 precursors, its temperatures of decomposition were a mean 219 K from the published ones (42% of the absolute temperature; +162 K with its sign), or 120 K (23%; +40 K) if their carbon can become graphite, against 85 K for guessing their median. Many of the published ones are only upper bounds, and one is disputed. On the old cases, which are no test of the changes, it grew the metal in 19 of the 24 that did (RPBE in 4, and rev-vdW-DF2 in 2 if every adsorbate crowds every other), and wrongly in 3 of the 11 that didn't. It was off by 78 K (16%; +58 K) in 18 lowest reported temperatures of growth, against 47 K for guessing, and by 267 K (50%; +255 K) in 8 of decomposition, or 126 K (24%; +37 K) with graphite, against 86 K. Temperatures outside 50 to 650 °C count as those ends, and without graphite 9 of the 15 precursors didn't decompose below 650 °C. Most of the processes that grew the metal burn the ligands of Ru, Rh or Ir, and none confirms the model's growth from a chloride, or of a silicide or an aluminide.", "Against the tabulated enthalpies of 26 whole reactions of 12 precursors (halides, carbonyls and RuO₄), for each molecule of precursor, the mean absolute error was 1.57 eV (47% of the mean size) in rev-vdW-DF2, 1.59 (47%) in r²SCAN+rVV10, 1.94 (57%) in optB88-vdW and 1.76 (52%) in RPBE. Every one was too far uphill in every method, so the methods' spread doesn't show this error. VASP repeated three of them in all but RPBE, and was a further 0.05 to 0.36 eV uphill (2% to 13% of the error). In rev-vdW-DF2, 93 differences between them of over 0.3 eV (5.1 on average) were 15% off, and 95% had the right sign. So rev-vdW-DF2 missed our pass mark (0.5 eV and 15%). For 3 that burn two precursors' ligands, the mean absolute error was 5.53 eV (8.9% of the mean size) in rev-vdW-DF2, 4.46 (7.1%) in r²SCAN+rVV10, 5.67 (9.1%) in optB88-vdW and 4.88 (7.8%) in RPBE. So rev-vdW-DF2 missed our pass mark (the same).", "Against 15 barriers of small molecules on Ru, Rh, Ir and NiAl, derived from measurements (three are those of functionals that match molecular beams, one of them RPBE), the mean absolute error was 0.41 eV (46% of the mean size) in rev-vdW-DF2, 0.50 (55%) in r²SCAN+rVV10, 0.35 (39%) in optB88-vdW and 0.16 (18%) in RPBE. On average rev-vdW-DF2 put the 7 from the gas 0.56 eV (77%) too low, the 5 splittings on the surface 0.29 eV (31%) too low and the 3 recombinations 0.28 eV (22%) too high. In rev-vdW-DF2, 29 differences between them of over 0.2 eV (0.87 on average) were 58% off, and 86% had the right sign. So rev-vdW-DF2 missed our pass mark (0.2 eV and 25%, with differences under 50% off and 85% right in sign). RPBE met it. Trends between faces are barely tested. No measured case had a halogen, a precursor or a large ligand, or was on Mo or a silicide.", "Against 9 binding energies of H, O and small molecules on Ru, Rh and Ir, derived from measurements, the mean absolute error was 0.33 eV (29% of the mean size) in rev-vdW-DF2, 0.49 (43%) in r²SCAN+rVV10, 0.33 (29%) in optB88-vdW and 0.29 (25%) in RPBE. In rev-vdW-DF2, all of them were too strong. RPBE's error is mostly that of NH₃ and two alkanes, which it binds too weakly or not at all. In rev-vdW-DF2, 7 differences between them of over 0.2 eV (0.61 on average) were 25% off, and 100% had the right sign. So rev-vdW-DF2 missed our pass mark (0.2 eV and 25%, with differences under 50% off and 85% right in sign). Trends between faces are barely tested. No measured case had a halogen, a precursor or a large ligand, or was on Mo or a compound."], "this_network": {"fragments": 99, "steps": {"with a saddle": 142, "with no saddle on their lowest proposed path": 1, "with an estimated top": 1}, "layers": 13}, "how_steps_are_given": "Each functional's list is the reaction energy and the barrier (electronic, in eV), and log10 of the rate constant per second at 200, 300 and 400 °C. All are for the bare face, and count from reactants that lie apart, so crowding changes them. A rate is the constant times each reactant's coverage, and a landing's is for one site at its dose's pressure. The bonds and the prefactor are rev-vdW-DF2's, and the prefactor goes with the electronic barrier at 300 °C. The lists of fastest steps rank only scissions, chosen transfers and desorption, and not additions or most other reverse steps, which may be faster.", "cycle": {"simulation": "rev-vdW-DF2's at 450 °C", "outcome": "self-limited growth, with solid C favoured", "its last cycle's balance for each Rh atom, to two figures, without traces but with side reactions, which an endless supply of gas can make huge": "Rh(MeCp)(chd)(g) + 58000 (CH3)2NNH2(g) → Rh(s) + 0.095 chd(g) + 0.071 cyclo[C(CH2)CHCHCHCH](g) + 0.93 C6H6(g) + 9600 CH3NCH2(g) + 97000 HCN(g) + 160000 H2(g) + 4800 N2(g) + 14 NH3(g)", "route": "One closed route along that cycle's net flows, for one unit of Rh. Others run beside it, so its net reaction needn't be the balance.", "net": {"reaction": "Rh(MeCp)(chd)(g) + 6 (CH3)2NNH2(g) → Rh(s) + C6H6(g) + 6 CH3NCH2(g) + 6 HCN(g) + 21/2 H2(g)", "electronic energy, and free energy at 200, 300 and 400 °C with each gas at 1 bar, in eV": {"rev-vdW-DF2": [10.84, -3.62, -6.01, -8.42], "r²SCAN+rVV10": [12.54, -1.92, -4.3, -6.72], "optB88-vdW": [9.79, -4.67, -7.05, -9.47], "RPBE": [8.05, -6.41, -8.79, -11.21]}, "agreement": "The functionals agree on the sign at 300 °C, where they differ by up to 4.49 eV, or 69% of its mean size.", "by_other_methods": {"about": "Enthalpy at 298 K, partly from measurement. The gases and the solid's free atoms are in each method, in Gaussians, with rev-vdW-DF2's vibrations. The atoms condense by their elements' measured enthalpies of sublimation (CRC Handbook, 2000), and a compound forms from its elements in rev-vdW-DF2. It has no spin–orbit coupling, whose lowering of a heavy atom would put deposition further downhill. No rate or simulation uses it. Against the tabulated enthalpies of 12 reductions of gaseous halides and oxides by H₂, the mean absolute error was 0.46 eV (20% of the mean size) in ωB97M-V, 0.55 (23%) in ωB97M(2) and 0.35 (15%) in CCSD(T). So ωB97M-V missed our pass mark (0.5 eV and 15%). On the 26 reactions by which the slabs' methods were checked, the mean absolute error was 0.72 eV (21% of the mean size) in ωB97M-V, 0.85 (25%) in ωB97M(2) and 0.32 (9.4%) in CCSD(T). On the 3 that burn ligands, the mean absolute error was 1.68 eV (2.7% of the mean size) in ωB97M-V, 1.68 (2.7%) in ωB97M(2) and 0.32 (2.1%) in CCSD(T) (on the 1 that gave a value). No scored case had Rh or Ir.", "enthalpy_at_25_°C_eV": {"CCSD(T)": 6.81, "ωB97M-V": 7.57, "ωB97M(2)": 7.75}}}, "doses": [{"dose": "Rh(MeCp)(chd)", "sum": "Rh(MeCp)(chd)(g) + 2 N* → Rh(s) + C6H6(g) + CCHCHC* + 2 HCN(g) + 5/2 H2(g)", "steps": [{"step": "Rh(MeCp)(chd)(g) → Rh(MeCp)(chd)*", "rev-vdW-DF2": [-1.35, 0.0, 3.7, 3.7, 3.6], "r²SCAN+rVV10": [-1.73, 0.0, 3.7, 3.7, 3.6], "optB88-vdW": [-1.36, 0.0, 3.7, 3.7, 3.6], "RPBE": [0.51, 0.51, -6.1, -5.1, -4.3]}, {"step": "Rh(MeCp)(chd)* → Rh(cyclo[C(CH2)CHCHCHCH])(chd)* + H*", "rev-vdW-DF2": [-2.24, 0.35, 10.3, 10.7, 11.1], "r²SCAN+rVV10": [-2.54, 0.31, 10.7, 11.1, 11.4], "optB88-vdW": [-2.16, 0.45, 9.2, 9.9, 10.3], "RPBE": [-1.04, 0.53, 8.4, 9.1, 9.7], "bonds_at_the_saddle": "C–H 1.43 Å", "log10_prefactor": 13.8}, {"step": "Rh(cyclo[C(CH2)CHCHCHCH])(chd)* → Rh(chd)* + cyclo[C(CH2)CHCHCHCH]*", "note": "Its lowest proposed path had no saddle. Any further barrier is the height of a pose on that path over the lowest one.", "rev-vdW-DF2": [-0.29, 0.21, 10.7, 11.1, 11.3], "r²SCAN+rVV10": [-0.23, 0.2, 10.8, 11.1, 11.4], "optB88-vdW": [-0.29, 0.21, 10.7, 11.1, 11.3], "RPBE": [-0.85, 0.18, 11.0, 11.3, 11.6], "log10_prefactor": 12.9}, {"step": "Rh(chd)* → Rh(cyclo[CH2CHCHCHCHCH])* + H*", "rev-vdW-DF2": [-0.45, 0.58, 6.8, 7.7, 8.3], "r²SCAN+rVV10": [-0.64, 0.51, 7.5, 8.3, 8.8], "optB88-vdW": [-0.33, 0.63, 6.2, 7.2, 7.9], "RPBE": [0.3, 1.04, 1.8, 3.5, 4.8], "bonds_at_the_saddle": "C–H 1.18 Å", "log10_prefactor": 12.7}, {"step": "Rh(cyclo[CH2CHCHCHCHCH])* → Rh* + cyclo[CH2CHCHCHCHCH]*", "note": "Its top is the highest of several saddles.", "rev-vdW-DF2": [-0.04, 0.8, 4.4, 5.8, 6.9], "r²SCAN+rVV10": [-0.05, 0.88, 3.5, 5.1, 6.2], "optB88-vdW": [-0.01, 0.79, 4.4, 5.9, 6.9], "RPBE": [0.1, 0.73, 5.1, 6.4, 7.3], "bonds_at_the_saddle": "Rh–C 2.10 Å", "log10_prefactor": 12.8}, {"step": "cyclo[CH2CHCHCHCHCH]* → C6H6* + H*", "rev-vdW-DF2": [-0.6, 0.34, 10.4, 10.8, 11.2], "r²SCAN+rVV10": [-0.66, 0.33, 10.4, 10.9, 11.2], "optB88-vdW": [-0.53, 0.43, 9.5, 10.1, 10.5], "RPBE": [-0.47, 0.44, 9.3, 10.0, 10.4], "bonds_at_the_saddle": "C–H 1.51 Å", "log10_prefactor": 13.8}, {"step": "cyclo[C(CH2)CHCHCHCH]* → cyclo[C(CH)CHCHCHCH]* + H*", "rev-vdW-DF2": [0.47, 0.96, 4.2, 5.7, 6.8], "r²SCAN+rVV10": [0.44, 0.96, 4.2, 5.7, 6.8], "optB88-vdW": [0.59, 1.08, 2.9, 4.7, 5.9], "RPBE": [0.59, 1.08, 2.9, 4.7, 5.9], "bonds_at_the_saddle": "C–H 1.65 Å", "log10_prefactor": 14.2}, {"step": "C6H6* → C6H6(g)", "rev-vdW-DF2": [2.39, 2.39, -7.8, -3.4, -0.4], "r²SCAN+rVV10": [2.81, 2.81, -12.3, -7.1, -3.5], "optB88-vdW": [2.21, 2.21, -5.9, -1.8, 1.0], "RPBE": [0.61, 0.61, 11.1, 12.2, 13.0], "log10_prefactor": 17.6}, {"step": "cyclo[C(CH)CHCHCHCH]* → cyclo[C(C)CHCHCHCH]* + H*", "rev-vdW-DF2": [-0.03, 0.57, 8.2, 9.1, 9.7], "r²SCAN+rVV10": [-0.13, 0.51, 8.8, 9.6, 10.1], "optB88-vdW": [0.06, 0.65, 7.3, 8.4, 9.1], "RPBE": [0.05, 0.63, 7.5, 8.5, 9.2], "bonds_at_the_saddle": "C–H 1.58 Å", "log10_prefactor": 14.1}, {"step": "cyclo[C(C)CHCHCHCH]* → cyclo[C(C)CCHCHCH]* + H*", "rev-vdW-DF2": [0.6, 1.14, 3.0, 4.9, 6.2], "r²SCAN+rVV10": [0.61, 1.19, 2.4, 4.4, 5.8], "optB88-vdW": [0.59, 1.13, 3.1, 5.0, 6.3], "RPBE": [0.45, 1.01, 4.3, 6.0, 7.2], "bonds_at_the_saddle": "C–H 1.63 Å", "log10_prefactor": 14.9}, {"step": "cyclo[C(C)CCHCHCH]* → CCHCHCHCC*", "rev-vdW-DF2": [-0.41, 0.73, 6.2, 7.6, 8.5], "r²SCAN+rVV10": [-0.42, 0.79, 5.5, 7.0, 8.0], "optB88-vdW": [-0.47, 0.71, 6.4, 7.7, 8.6], "RPBE": [-0.63, 0.57, 7.9, 9.0, 9.7], "bonds_at_the_saddle": "C–C 1.94 Å", "log10_prefactor": 13.9}, {"step": "CCHCHCHCC* → CCHCHCHC* + C*", "rev-vdW-DF2": [-0.44, 0.83, 4.7, 6.1, 7.1], "r²SCAN+rVV10": [-0.67, 0.8, 4.9, 6.3, 7.3], "optB88-vdW": [-0.29, 0.92, 3.7, 5.3, 6.4], "RPBE": [-0.06, 0.98, 3.0, 4.7, 6.0], "bonds_at_the_saddle": "C–C 1.97 Å", "log10_prefactor": 13.4}, {"step": "CCHCHCHC* → CHCHCHC* + C*", "rev-vdW-DF2": [0.58, 1.68, -4.7, -1.6, 0.5], "r²SCAN+rVV10": [0.44, 1.68, -4.7, -1.7, 0.5], "optB88-vdW": [0.71, 1.69, -4.8, -1.8, 0.4], "RPBE": [0.76, 1.72, -5.2, -2.0, 0.2], "bonds_at_the_saddle": "C–C 2.31 Å", "log10_prefactor": 13.1}, {"step": "CHCHCHC* → CCHCHC* + H*", "rev-vdW-DF2": [-0.25, 0.33, 10.8, 11.2, 11.5], "r²SCAN+rVV10": [-0.31, 0.3, 11.0, 11.4, 11.7], "optB88-vdW": [-0.21, 0.38, 10.2, 10.7, 11.1], "RPBE": [-0.23, 0.36, 10.4, 10.9, 11.3], "bonds_at_the_saddle": "C–H 1.57 Å", "log10_prefactor": 14.1}, {"step": "C* + N* → CN*", "times": "2", "rev-vdW-DF2": [0.47, 1.88, -6.2, -2.8, -0.4], "r²SCAN+rVV10": [0.58, 2.05, -8.1, -4.3, -1.6], "optB88-vdW": [0.36, 1.87, -6.2, -2.8, -0.3], "RPBE": [0.3, 1.81, -5.5, -2.2, 0.2], "bonds_at_the_saddle": "C–N 1.84 Å", "log10_prefactor": 13.7}, {"step": "CN* + H* → HCN*", "times": "2", "rev-vdW-DF2": [-0.02, 0.82, 4.6, 6.1, 7.2], "r²SCAN+rVV10": [0.11, 0.87, 4.0, 5.6, 6.8], "optB88-vdW": [-0.05, 0.84, 4.4, 5.9, 7.0], "RPBE": [-0.04, 0.81, 4.6, 6.1, 7.2], "bonds_at_the_saddle": "C–H 1.44 Å", "log10_prefactor": 13.3}, {"step": "HCN* → HCN(g)", "times": "2", "rev-vdW-DF2": [1.53, 1.53, 0.9, 3.6, 5.5], "r²SCAN+rVV10": [1.79, 1.79, -1.9, 1.4, 3.6], "optB88-vdW": [1.42, 1.42, 2.1, 4.7, 6.4], "RPBE": [0.79, 0.79, 8.8, 10.2, 11.1], "log10_prefactor": 17.1}, {"step": "2 H* → H2*, with no saddle by assumption", "times": "5/2", "note": "Many starts of H2* fell apart as they relaxed on the learned potential PET-MAD, so the simulation lets it split and rejoin with no saddle, beside any path that has one. DFT didn't test that.", "reaction_energy_eV": {"rev-vdW-DF2": 0.57, "r²SCAN+rVV10": 0.62, "optB88-vdW": 0.53, "RPBE": 0.53}}, {"step": "H2* → H2(g)", "times": "5/2", "rev-vdW-DF2": [0.47, 0.47, 9.4, 10.2, 10.7], "r²SCAN+rVV10": [0.65, 0.65, 7.4, 8.6, 9.3], "optB88-vdW": [0.39, 0.39, 10.3, 10.9, 11.3], "RPBE": [0.22, 0.22, 12.0, 12.3, 12.6], "log10_prefactor": 14.3}, {"step": "Rh* → Rh(s)", "reaction_energy_eV": {"rev-vdW-DF2": -1.55, "r²SCAN+rVV10": -1.62, "optB88-vdW": -1.47, "RPBE": -1.36}}]}, {"dose": "(CH3)2NNH2", "sum": "6 (CH3)2NNH2(g) + CCHCHC* → 6 CH3NCH2(g) + 4 HCN(g) + 8 H2(g) + 2 N*", "steps": [{"step": "(CH3)2NNH2(g) → (CH3)2NNH2*", "times": "6", "rev-vdW-DF2": [-1.7, 0.0, 5.0, 5.0, 4.9], "r²SCAN+rVV10": [-1.99, 0.0, 5.0, 5.0, 4.9], "optB88-vdW": [-1.72, 0.0, 5.0, 5.0, 4.9], "RPBE": [-0.36, 0.0, 3.1, 2.7, 2.4]}, {"step": "(CH3)2NNH2* → N(CH3)2* + NH2*", "times": "6", "rev-vdW-DF2": [-1.04, 0.38, 10.2, 10.8, 11.2], "r²SCAN+rVV10": [-1.17, 0.48, 9.1, 9.9, 10.4], "optB88-vdW": [-1.04, 0.33, 10.8, 11.3, 11.6], "RPBE": [-0.96, 0.33, 10.8, 11.3, 11.6], "bonds_at_the_saddle": "N–N 2.12 Å", "log10_prefactor": 14.1}, {"step": "CCHCHC* → CHCHC* + C*", "rev-vdW-DF2": [0.54, 1.53, -2.7, 0.0, 2.0], "r²SCAN+rVV10": [0.39, 1.54, -2.8, 0.0, 1.9], "optB88-vdW": [0.56, 1.56, -3.1, -0.3, 1.7], "RPBE": [0.59, 1.58, -3.3, -0.4, 1.6], "bonds_at_the_saddle": "C–C 2.08 Å", "log10_prefactor": 13.5}, {"step": "N(CH3)2* → CH3NCH2* + H*", "times": "6", "rev-vdW-DF2": [-0.31, 0.45, 9.2, 9.8, 10.3], "r²SCAN+rVV10": [-0.35, 0.46, 9.1, 9.8, 10.3], "optB88-vdW": [-0.24, 0.54, 8.2, 9.1, 9.7], "RPBE": [-0.22, 0.53, 8.4, 9.2, 9.8], "bonds_at_the_saddle": "C–H 1.47 Å", "log10_prefactor": 13.8}, {"step": "CH3NCH2* → CH3NCH2(g)", "times": "6", "rev-vdW-DF2": [1.77, 1.77, -0.2, 2.9, 5.1], "r²SCAN+rVV10": [2.03, 2.03, -3.0, 0.6, 3.2], "optB88-vdW": [1.73, 1.73, 0.3, 3.3, 5.5], "RPBE": [0.65, 0.65, 11.7, 12.7, 13.1], "log10_prefactor": 18.5}, {"step": "CHCHC* → CHC* + CH*", "rev-vdW-DF2": [-0.07, 1.14, 2.0, 4.1, 5.5], "r²SCAN+rVV10": [-0.16, 1.19, 1.5, 3.6, 5.1], "optB88-vdW": [0.0, 1.17, 1.7, 3.8, 5.2], "RPBE": [-0.01, 1.18, 1.6, 3.7, 5.2], "bonds_at_the_saddle": "C–C 2.00 Å", "log10_prefactor": 14.1}, {"step": "CHC* → CH* + C*", "rev-vdW-DF2": [-0.45, 0.87, 3.6, 5.2, 6.3], "r²SCAN+rVV10": [-0.57, 0.85, 3.9, 5.4, 6.5], "optB88-vdW": [-0.45, 0.86, 3.7, 5.2, 6.3], "RPBE": [-0.42, 0.87, 3.6, 5.1, 6.3], "bonds_at_the_saddle": "C–C 2.29 Å", "log10_prefactor": 12.8}, {"step": "NH2* → NH* + H*", "times": "6", "rev-vdW-DF2": [-0.28, 0.91, 5.2, 6.6, 7.6], "r²SCAN+rVV10": [-0.34, 0.91, 5.1, 6.5, 7.6], "optB88-vdW": [-0.22, 0.98, 4.4, 6.0, 7.1], "RPBE": [-0.19, 1.01, 4.0, 5.7, 6.8], "bonds_at_the_saddle": "N–H 1.41 Å", "log10_prefactor": 14.6}, {"step": "NH* → H* + N*", "times": "6", "rev-vdW-DF2": [0.08, 1.17, 2.4, 4.3, 5.7], "r²SCAN+rVV10": [-0.01, 1.18, 2.2, 4.2, 5.6], "optB88-vdW": [0.15, 1.23, 1.8, 3.8, 5.3], "RPBE": [0.13, 1.2, 2.0, 4.0, 5.4], "bonds_at_the_saddle": "N–H 1.46 Å", "log10_prefactor": 14.6}, {"step": "CH* + N* → HCN*", "times": "2", "rev-vdW-DF2": [0.73, 1.59, -3.6, -0.6, 1.5], "r²SCAN+rVV10": [0.85, 1.72, -5.0, -1.8, 0.5], "optB88-vdW": [0.66, 1.6, -3.7, -0.7, 1.4], "RPBE": [0.63, 1.56, -3.2, -0.3, 1.7], "bonds_at_the_saddle": "C–N 1.80 Å", "log10_prefactor": 13.4}, {"step": "C* + N* → CN*", "times": "2", "values": "as above"}, {"step": "CN* + H* → HCN*", "times": "2", "values": "as above"}, {"step": "HCN* → HCN(g)", "times": "4", "values": "as above"}, {"step": "2 H* → H2*", "times": "8", "rev-vdW-DF2": [0.57, 0.59, 7.6, 8.9, 9.8], "r²SCAN+rVV10": [0.62, 0.63, 7.1, 8.5, 9.4], "optB88-vdW": [0.53, 0.57, 8.1, 9.3, 10.1], "RPBE": [0.53, 0.55, 8.1, 9.3, 10.1], "bonds_at_the_saddle": "H–H 1.17 Å", "log10_prefactor": 14.1}, {"step": "H2* → H2(g)", "times": "8", "values": "as above"}]}]}, "competing_reactions": {"fastest_steps_of_each_reactant_and_ligand": {"Rh(MeCp)(chd)*": [{"step": "Rh(MeCp)(chd)* → Rh(cyclo[C(CH2)CHCHCHCH])(chd)* + H*", "values": "as above"}, {"step": "Rh(MeCp)(chd)* → Rh(chd)* + (MeCp)*", "note": "Its top isn't a converged saddle, but is held where a learned potential's was.", "rev-vdW-DF2": [-2.11, 0.34, 8.5, 9.1, 9.5], "r²SCAN+rVV10": [-2.26, 0.36, 8.3, 8.9, 9.4], "optB88-vdW": [-2.11, 0.34, 8.5, 9.1, 9.6], "RPBE": [-1.68, 0.43, 7.6, 8.4, 8.9], "log10_prefactor": 12.1}, {"step": "Rh(MeCp)(chd)* → Rh(cyclo[CH2CHCHCHCHCH])(MeCp)* + H*", "rev-vdW-DF2": [-2.38, 0.72, 6.3, 7.4, 8.2], "r²SCAN+rVV10": [-2.69, 0.77, 5.7, 7.0, 7.8], "optB88-vdW": [-2.24, 0.74, 6.1, 7.3, 8.1], "RPBE": [-0.91, 0.61, 7.5, 8.4, 9.1], "bonds_at_the_saddle": "C–H 1.48 Å", "log10_prefactor": 13.8}, {"step": "Rh(MeCp)(chd)* → Rh(MeCp)(chd)(g)", "rev-vdW-DF2": [1.35, 1.35, 3.0, 5.4, 7.1], "r²SCAN+rVV10": [1.73, 1.73, -1.1, 2.1, 4.3], "optB88-vdW": [1.36, 1.36, 2.8, 5.3, 7.0], "RPBE": [-0.51, 0.0, 13.0, 13.1, 13.1], "log10_prefactor": 17.3}], "(CH3)2NNH2*": [{"step": "(CH3)2NNH2* → N(CH3)2* + NH2*", "values": "as above"}, {"step": "(CH3)2NNH2* → CH3N(CH2)NH2* + H*", "rev-vdW-DF2": [-0.27, 0.7, 6.5, 7.6, 8.3], "r²SCAN+rVV10": [-0.35, 0.67, 6.8, 7.8, 8.5], "optB88-vdW": [-0.17, 0.81, 5.3, 6.6, 7.5], "RPBE": [-0.1, 0.85, 4.9, 6.2, 7.2], "bonds_at_the_saddle": "C–H 1.45 Å", "log10_prefactor": 13.7}, {"step": "(CH3)2NNH2* → (CH3)2NNH2(g)", "rev-vdW-DF2": [1.7, 1.7, 0.6, 3.6, 5.6], "r²SCAN+rVV10": [1.99, 1.99, -2.4, 1.1, 3.5], "optB88-vdW": [1.72, 1.72, 0.4, 3.4, 5.5], "RPBE": [0.36, 0.36, 13.0, 13.1, 13.1], "log10_prefactor": 18.5}], "(MeCp)*": [{"step": "(MeCp)* → cyclo[C(CH2)CHCHCHCH]* + H*", "rev-vdW-DF2": [-0.42, 0.38, 10.3, 10.8, 11.2], "r²SCAN+rVV10": [-0.51, 0.34, 10.8, 11.2, 11.5], "optB88-vdW": [-0.34, 0.47, 9.3, 10.0, 10.5], "RPBE": [-0.21, 0.56, 8.4, 9.3, 9.8], "bonds_at_the_saddle": "C–H 1.42 Å", "log10_prefactor": 14.1}], "chd*": [{"step": "chd* → cyclo[CH2CHCHCHCHCH]* + H*", "rev-vdW-DF2": [-0.62, 0.29, 10.2, 10.7, 11.1], "r²SCAN+rVV10": [-0.73, 0.28, 10.3, 10.8, 11.1], "optB88-vdW": [-0.52, 0.32, 9.9, 10.4, 10.8], "RPBE": [-0.45, 0.31, 10.0, 10.5, 10.9], "bonds_at_the_saddle": "C–H 1.14 Å", "log10_prefactor": 13.3}, {"step": "chd* → chd(g)", "rev-vdW-DF2": [2.4, 2.4, -7.2, -2.7, 0.4], "r²SCAN+rVV10": [2.81, 2.81, -11.5, -6.3, -2.7], "optB88-vdW": [2.3, 2.3, -6.1, -1.9, 1.1], "RPBE": [0.7, 0.7, 11.0, 12.2, 13.1], "log10_prefactor": 18.4}]}, "the_precursor_alone": {"about": "One dose and purge of the precursor on the clean face at 400 °C, in rev-vdW-DF2's simulation.", "gases_given_off_less_taken_up_per_nm2": {"H2(g)": 6.8, "Rh(MeCp)(chd)(g)": -1.7, "C6H6(g)": 0.38, "chd(g)": 0.0058}, "left_on_each_nm2": {"CCHCHC*": 2.4, "CCHCHCHC*": 1.7}, "one_of_its_routes": "Rh(MeCp)(chd)(g) → Rh(s) + C6H6(g) + CCHCHCHC* + 1/4 CCHCHC* + 11/4 H2(g)", "steps": [{"step": "Rh(MeCp)(chd)(g) → Rh(MeCp)(chd)*", "values": "as above"}, {"step": "Rh(MeCp)(chd)* → Rh(cyclo[C(CH2)CHCHCHCH])(chd)* + H*", "values": "as above"}, {"step": "Rh(cyclo[C(CH2)CHCHCHCH])(chd)* → Rh(chd)* + cyclo[C(CH2)CHCHCHCH]*", "values": "as above"}, {"step": "Rh(chd)* → Rh(cyclo[CH2CHCHCHCHCH])* + H*", "values": "as above"}, {"step": "Rh(cyclo[CH2CHCHCHCHCH])* → Rh* + cyclo[CH2CHCHCHCHCH]*", "values": "as above"}, {"step": "cyclo[CH2CHCHCHCHCH]* → C6H6* + H*", "values": "as above"}, {"step": "cyclo[C(CH2)CHCHCHCH]* → cyclo[C(CH)CHCHCHCH]* + H*", "values": "as above"}, {"step": "C6H6* → C6H6(g)", "values": "as above"}, {"step": "cyclo[C(CH)CHCHCHCH]* → cyclo[C(C)CHCHCHCH]* + H*", "values": "as above"}, {"step": "cyclo[C(C)CHCHCHCH]* → cyclo[C(C)CCHCHCH]* + H*", "values": "as above"}, {"step": "cyclo[C(C)CCHCHCH]* → CCHCHCHCC*", "values": "as above"}, {"step": "CCHCHCHCC* → CCHCHCHC* + C*", "values": "as above"}, {"step": "C* + H* → CH*", "times": "1/2", "rev-vdW-DF2": [-0.28, 0.74, 5.5, 6.9, 7.8], "r²SCAN+rVV10": [-0.17, 0.82, 4.7, 6.2, 7.3], "optB88-vdW": [-0.35, 0.74, 5.5, 6.9, 7.9], "RPBE": [-0.37, 0.73, 5.6, 7.0, 8.0], "bonds_at_the_saddle": "C–H 1.61 Å", "log10_prefactor": 13.4}, {"step": "CH* + C* → CHC*", "times": "1/4", "rev-vdW-DF2": [0.45, 1.33, -1.1, 1.3, 3.1], "r²SCAN+rVV10": [0.57, 1.42, -2.1, 0.5, 2.4], "optB88-vdW": [0.45, 1.31, -1.0, 1.5, 3.2], "RPBE": [0.42, 1.3, -0.8, 1.6, 3.3], "bonds_at_the_saddle": "C–C 2.29 Å", "log10_prefactor": 13.0}, {"step": "CHC* + CH* → CHCHC*", "times": "1/4", "rev-vdW-DF2": [0.07, 1.21, 0.1, 2.3, 3.9], "r²SCAN+rVV10": [0.16, 1.35, -1.4, 1.2, 2.9], "optB88-vdW": [0.0, 1.17, 0.5, 2.7, 4.2], "RPBE": [0.01, 1.19, 0.3, 2.5, 4.1], "bonds_at_the_saddle": "C–C 2.00 Å", "log10_prefactor": 13.0}, {"step": "CHCHC* + C* → CCHCHC*", "times": "1/4", "rev-vdW-DF2": [-0.54, 0.99, 2.3, 4.2, 5.5], "r²SCAN+rVV10": [-0.39, 1.15, 0.7, 2.8, 4.3], "optB88-vdW": [-0.56, 1.0, 2.2, 4.1, 5.4], "RPBE": [-0.59, 0.99, 2.4, 4.2, 5.5], "bonds_at_the_saddle": "C–C 2.08 Å", "log10_prefactor": 12.9}, {"step": "2 H* → H2*, with no saddle by assumption", "times": "11/4", "values": "as above"}, {"step": "H2* → H2(g)", "times": "11/4", "values": "as above"}, {"step": "Rh* → Rh(s)", "values": "as above"}]}, "by_thermodynamics": {"about": "Each reactant's most favourable overall reaction by itself or with the film, whatever its rate, among the calculated solids and this network's gases, by rev-vdW-DF2's free energy at 300 °C.", "Rh(MeCp)(chd)": {"reaction": "Rh(MeCp)(chd)(g) → Rh(s) + 33/4 C(s) + 15/4 CH4(g)", "electronic energy, and free energy at 200, 300 and 400 °C with each gas at 1 bar, in eV": {"rev-vdW-DF2": [-4.95, -6.7, -7.03, -7.34], "r²SCAN+rVV10": [-5.11, -6.86, -7.19, -7.49], "optB88-vdW": [-5.15, -6.9, -7.22, -7.53], "RPBE": [-4.02, -5.77, -6.1, -6.41]}, "agreement": "The functionals agree on the sign at 300 °C, where they differ by up to 1.12 eV, or 16% of its mean size."}, "(CH3)2NNH2": {"reaction": "(CH3)2NNH2(g) → N2(g) + 2 CH4(g)", "electronic energy, and free energy at 200, 300 and 400 °C with each gas at 1 bar, in eV": {"rev-vdW-DF2": [-1.71, -3.26, -3.54, -3.81], "r²SCAN+rVV10": [-1.76, -3.32, -3.59, -3.87], "optB88-vdW": [-1.83, -3.38, -3.66, -3.94], "RPBE": [-2.3, -3.86, -4.13, -4.41]}, "agreement": "The functionals agree on the sign at 300 °C, where they differ by up to 0.59 eV, or 16% of its mean size."}}, "decomposition_in_the_gas": {"method": "Single points in Gaussian bases in our DFT code, on PBE0-D3(BJ) structures, for the single steps that a search with the learned potential OrbMol-v2 found likeliest. Saddles have transition-state theory's rates, and bonds that break without one a ceiling, from rejoining at every collision. The rates are for 10 Pa of the vapour in 100 Pa of N2, and are forward ones alone, so less is lost where the products rejoin. Surfaces, chains and routes of several steps aren't counted, and can be far faster. Against 5 measured rates of silanes' and aluminium alkyls' eliminations at high pressure, the rates were off by a mean factor of 18.1 in ωB97M-V, 19.8 in PBE0-D3(BJ) and 86.0 in r²SCAN-D4. As free-energy barriers, in ωB97M-V, 8 differences between them of over 0.2 eV (0.68 on average) were 29% off, and 100% had the right sign. So ωB97M-V missed our pass mark (tenfold, with differences under 50% off and 85% right in sign). No transition metal's rate was checked, nor the slowing at low pressure. These rates aren't in the simulation.", "Rh(MeCp)(chd)": {"fastest_at_400_°C": "Rh(MeCp)(chd) → Rh(MeCp) + chd", "doubts": ["A cyclic diene can pass its hydrogens to the metal and on to another ligand, or lose them as H2, in several steps, which the total lacks.", "Some of these results are doubtful; see the notes after them."], "log10 of a ceiling on the calculated channels' forward rate per second at 200, 300 and 400 °C": {"ωB97M-V": [-13.5, -7.5, -3.3], "PBE0-D3(BJ)": [-15.7, -9.3, -4.8], "r²SCAN-D4": [-18.0, -11.2, -6.4], "ωB97M(2)": [-20.7, -13.4, -8.3], "CCSD(T)": [-19.2, -12.2, -7.3]}, "notes_on_the_results": {"doubts": ["The fastest channel, Rh(MeCp)(chd) → Rh(MeCp) + chd, needs a change of spin, so its real rate may be lower by many powers of ten.", "ωB97M-V's energy of Rh(MeCp)(chd) → Rh(MeCp) + chd is 52 kJ/mol below CCSD(T)'s 373 (both electronic), so the main value is unsure."]}}, "(CH3)2NNH2": {"fastest_at_400_°C": "(CH3)2NNH2 → N(CH3)2 + NH2", "log10 of a ceiling on the calculated channels' forward rate per second at 200, 300 and 400 °C": {"ωB97M-V": [-9.6, -4.9, -1.7], "PBE0-D3(BJ)": [-8.5, -4.0, -1.1], "r²SCAN-D4": [-6.3, -2.5, 0.1], "ωB97M(2)": [-10.2, -5.3, -2.0], "CCSD(T)": [-9.4, -4.7, -1.6]}}}}, "simulated_growth": {"about": "Simulated every 25 °C. Growth is the metal's atoms a nm² in the last cycle, and counts from 0.15. It's unlimited, as in chemical vapour deposition, if it's over 30 or if a dose of the precursor by itself still deposits over a quarter as much after 200 to 1,900 s of it, on the shared steps, which lack any traps or routes that this cycle's add. That deposit may then still be changing, by tenfold or more. What one reactant deposits otherwise is named at about that share, and etching is a net loss of the metal. Such rates assume an endless supply of gas. Self-limited growth needn't be saturated, since the cycle may clear the residues that stop a reactant by itself. A window is where growth is self-limited, the metal's share of the deposit is within 9 at.% of the film's, the precursor doesn't go on depositing with its residues, and no foreign solid is named. One is named only if it's favoured at the end of every dose (in unlimited growth, of the precursor's), among the elements and the incomplete set of compounds, nearly all binary, that were calculated. The face also has to hold over one atom a nm² of each of its foreign elements, even if only in whole ligands, so a solid may be favoured within a window too. Of several, the one that gains most for each of its atoms is named, though another may be more stable. Where the cycles swing, and no solid passes that test in all of them, one that passes it in over half of them is named. Wherever growth passed those tests as self-limited, up to five cycles were also run with the precursor's dose 100 times as long, and likewise with that of any co-reactant with Al or Zn. The precursor's part of a deposit is its metal, and that co-reactant's is all the rest. Unless that part was then under 4.5 atoms a nm², or under 7.5 times the usual growth, whole runs followed with the dose 10 and 100 times as long, and one that swings gives its mean. A rise from one length to the next is steep if each usual dose's length adds over 0.15 atoms a nm², and over a quarter of the usual growth. Growth doesn't count as self-limited where that part passes 45 atoms a nm² (80 for the precursor on a metal, with a co-reactant of Si or B, or with one of Al or Zn where the precursor alone deposits under 0.15) with or after a steep rise, even if it then levels off. Where the hundredfold dose gave under 45, but over 13.5 and over 22.5 times the usual growth, a dose 1,000 times as long was run too, which counts only if its own rise is steep. All those runs start from the clean face, which a longer dose can poison sooner, so a rise can be missed. The amounts are given up to 400 °C, and not for the further runs. All four functionals put every checked deposition from a halide, a carbonyl or RuO4 too far uphill, by about half of its enthalpy's mean size, so a lack of growth, or etching, may be false even where they agree.", "doubt": "The precursor's carbon has no sink in the model's main runs, so any that stays shuts the face, and limits the growth by assumption. A lack of deposition by the precursor alone, or a window's upper end, is therefore no sign that it's stable. In the other limit, if its carbon can also become graphite with no barrier, which may be too easy, the precursor alone first goes on depositing at 375 °C in rev-vdW-DF2. Only bare C atoms and chains become graphite, so any other fragments can jam the face, and delay that by over 100 K.", "rev-vdW-DF2": {"outcomes": {"50 to 425 °C": "no growth of Rh, with solid C favoured", "450 to 650 °C": "self-limited growth, with solid C favoured"}, "°C": [100, 150, 200, 250, 300, 350, 400], "Rh in a cycle": [0, 0, 0, 0, 0, 0, 0.055], "Rh from the precursor alone, with no sink for its carbon": [0, 0, 0, 0, 0, 0, 0], "Rh from the precursor alone, if its residues can form solids, and its carbon graphite, with no barrier": [0, 0, 0, 0, 0, 0, 2.4], "C left in broken ligands by its first dose": [17, 18, 19, 19, 19, 18, 18], "at_400_°C_where_the_cycles_give_no_growth": {"left_on_each_nm2": {"N*": 4.9, "CCHCHCHC*": 2.3, "CCHCHC*": 1.8, "CN*": 0.087}, "most_limiting_step": "CH* + N* → HCN*, in the dose and purge of (CH3)2NNH2. Its barrier on the bare face is 1.59 eV. Made ten times faster both ways, it raises the growth a few cycles later from 0.056 to 0.22, the most of 51 tried that pile up no residue. Over the last 20 of 200 more cycles the mean growth is 0.22 with that haste, and 0.056 without."}}, "r²SCAN+rVV10": {"outcomes": {"50 to 500 °C": "no growth of Rh, with solid C favoured", "525 to 650 °C": "self-limited growth, with solid C favoured"}, "°C": [100, 150, 200, 250, 300, 350, 400], "Rh in a cycle": [0, 0, 0, 0, 0, 0, 0], "Rh from the precursor alone, with no sink for its carbon": [0, 0, 0, 0, 0, 0, 0], "Rh from the precursor alone, if its residues can form solids, and its carbon graphite, with no barrier": [0.013, 0, 0, 0, 0, 0, 2.7], "C left in broken ligands by its first dose": [18, 18, 19, 19, 19, 19, 19], "at_400_°C_where_the_cycles_give_no_growth": {"left_on_each_nm2": {"N*": 5.8, "CCHCHC*": 2.1, "CCHCHCHC*": 2.0}, "most_limiting_step": "CH* + N* → HCN*, in the dose and purge of (CH3)2NNH2. Its barrier on the bare face is 1.72 eV. Made ten times faster both ways, it raises the growth a few cycles later from 0.0031 to 0.032, the most of 31 tried that pile up no residue. Over the last 20 of 200 more cycles the mean growth is 0.013 with that haste, and 0.0032 without."}}, "optB88-vdW": {"outcomes": {"50 to 375 °C": "no growth of Rh, with solid C favoured", "400 to 650 °C": "self-limited growth, with solid C favoured"}, "°C": [100, 150, 200, 250, 300, 350, 400], "Rh in a cycle": [0, 0, 0, 0, 0, 0.02, 0.2], "Rh from the precursor alone, with no sink for its carbon": [0, 0, 0, 0, 0, 0, 0], "Rh from the precursor alone, if its residues can form solids, and its carbon graphite, with no barrier": [0, 0, 0, 0, 0, 0.021, 2.7], "C left in broken ligands by its first dose": [16, 17, 19, 19, 19, 19, 18], "at_375_°C_where_the_cycles_give_no_growth": {"left_on_each_nm2": {"N*": 5.5, "CCHCHCHC*": 3.5, "CCHCHC*": 0.29, "CN*": 0.053}, "most_limiting_step": "CCHCHCHC* → CHCHCHC* + C*, in the dose and purge of (CH3)2NNH2. Its barrier on the bare face is 1.69 eV. Made ten times faster both ways, it raises the growth a few cycles later from 0.057 to 0.23, the most of 61 tried that pile up no residue. Over the last 20 of 200 more cycles the mean growth is 0.23 with that haste, and 0.057 without."}}, "RPBE": {"outcomes": {"50 to 75 °C": "no growth of Rh, with solid C favoured", "100 to 650 °C": "no growth of Rh"}, "°C": [100, 150, 200, 250, 300, 350, 400], "Rh in a cycle": [0, 0, 0, 0, 0, 0, 0], "Rh from the precursor alone, with no sink for its carbon": [0, 0, 0, 0, 0, 0, 0], "Rh from the precursor alone, if its residues can form solids, and its carbon graphite, with no barrier": [0, 0, 0, 0, 0, 0, 0], "C left in broken ligands by its first dose": [0, 0, 0, 0, 0, 0, 0], "at_400_°C_where_the_cycles_give_no_growth": {"left_on_each_nm2": {"N*": 4.7}, "most_limiting_step": "Rh(MeCp)(chd)* → Rh(cyclo[C(CH2)CHCHCHCH])(chd)* + H*, in the dose and purge of Rh(MeCp)(chd). Its barrier on the bare face is 0.53 eV. Made ten times faster both ways, it raises the growth a few cycles later from 7.6e-07 to 5.6e-06, the most of 61 tried that pile up no residue. Over the last 20 of 200 more cycles the mean growth is 5.6e-06 with that haste, and 7.6e-07 without."}}, "rev-vdW-DF2, if every adsorbate crowds every other": {"50 to 425 °C": "no growth of Rh, with solid C favoured", "450 to 500 °C": "self-limited growth, with solid C favoured", "525 to 650 °C": "self-limited growth"}}, "one_simulated_cycle": {"about": "Cycle 9 of rev-vdW-DF2's simulation at 450 °C, on each nm². Only the largest amounts are given.", "doses": [{"dose": "Rh(MeCp)(chd)", "gases_given_off_less_taken_up": {"HCN(g)": 0.51, "H2(g)": 0.25, "Rh(MeCp)(chd)(g)": -0.15, "C6H6(g)": 0.14, "N2(g)": 0.019, "chd(g)": 0.015, "cyclo[C(CH2)CHCHCHCH](g)": 0.011}, "left_after_its_purge": {"N*": 3.5, "CCHCHC*": 2.7, "CCHCHCHC*": 1.4}}, {"dose": "(CH3)2NNH2", "gases_given_off_less_taken_up": {"H2(g)": 24000, "HCN(g)": 15000, "(CH3)2NNH2(g)": -8800, "CH3NCH2(g)": 1400, "N2(g)": 720, "NH3(g)": 2.1}, "left_after_its_purge": {"N*": 4.0, "CCHCHC*": 2.6, "CCHCHCHC*": 1.4, "C*": 0.14, "CN*": 0.088}}]}, "simulated_window_up_to_400_°C": {"rev-vdW-DF2": "none", "r²SCAN+rVV10": "none", "optB88-vdW": "none", "RPBE": "none", "agreement": "No functional has one.", "rev-vdW-DF2, if every adsorbate crowds every other": "none", "self-limited growth, without the window's other conditions": {"rev-vdW-DF2": "none", "r²SCAN+rVV10": "none", "optB88-vdW": "400 °C", "RPBE": "none"}}}